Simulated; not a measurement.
{"material": "amorphous SiO₂/largely crystalline HfO₂ with an oxide layer of 75% Ta and 25% Al", "family": "dipole layers between amorphous silica and largely crystalline hafnia", "design": {"dopant": "Al", "codopant": "Ta", "share": 75}, "added_cations_1e14_per_cm2": {"Al": 1.81, "Ta": 5.44}, "method": "Learned potentials made this structure. NEP89 quenched the two films, and PET-MAD relaxed them, and then, with every mass set to 25 u, melted the middle of the stack at 5000 K, held it at 3200 K for 4.5 ps, cooled it to 1400 K in 9 ps and then to 100 K, and relaxed it. r²SCAN at 500 eV (PAW, Γ point, dipole correction) then relaxed it for up to 12 steps, towards 0.12 eV/Å. Atoms tagged 0 stayed where the potentials put them, and those tagged 2 moved as one body. The undoped stacks' and crystalline oxides' values were calculated beforehand in the DFT code, with the same PAW files. A threshold shift is the vacuum step of a blank, which is the same stack with a layer of HfO₂, less this stack's.", "check_against_measurements": "This method missed its check: for six elements, differences between mean shifts were 0.32 V off, where 0.25 was allowed and predicting no change gives 0.44. That supports a large change's direction, and not its size. The other quantities are unchecked. Measured with Al alone, in other stacks: +40 mV for each 10¹⁴/cm² (Suarez-Segovia et al., IEEE Electron Device Letters), and +0.12 V for 0.56 nm of its oxide (Zheng et al., IEEE Transactions on Electron Devices, 2022).", "limits": "There is no silicon channel, gate metal or fixed charge, and the layer was put at the interface by hand. The potentials have no explicit long-range electrostatics. PET-MAD's energies favour large dipoles more than r²SCAN's do, so it probably exaggerates differences between layers. The slab's free faces can set its gap. The melt's height is fixed by an assumed volume for each oxide, which the added thickness mostly repeats.", "note": "This is one small glass. Its step scatters from glass to glass by 0.6 to 1.2 V, depending on the layer, so only the mean of many is a prediction. A state's shares are as the DFT code divides it among the atoms, and another division would give other shares.", "zero_of_the_shifts": "The blank only adds HfO₂ to HfO₂, which should shift nothing, yet its vacuum step lies 0.26 ± 0.05 V from that of the stack with no layer, for an unknown cause. So the zero of these shifts is unsure by about that much, and those from the blank were mostly more negative than the measured ones.", "threshold_shift_of_all_cells_V": {"mean": 0.017, "standard_error": 0.079, "cells": 126, "mean_from_the_stack_with_no_layer": 0.278}, "r2SCAN": {"vacuum_step_hafnia_less_silica_eV": -1.853, "slab_gap_eV": 3.885, "highest_filled_state_shares": {"O": 0.94, "Si": 0.0, "Hf": 0.05, "Ta": 0.0, "Al": 0.0}, "lowest_empty_state_shares": {"O": 0.4, "Si": 0.0, "Hf": 0.58, "Ta": 0.02, "Al": 0.0}, "threshold_shift_V": 0.227, "largest_force_left_eV_per_angstrom": 0.104, "dopants": {"Al": {"effective_coordination_number": 3.97, "oxygen_bond_angstrom": 1.779, "share_of_its_oxygens_on_Si": 0.38, "share_of_its_oxygens_on_Hf": 0.38}, "Ta": {"effective_coordination_number": 4.57, "oxygen_bond_angstrom": 1.925, "share_of_its_oxygens_on_Si": 0.36, "share_of_its_oxygens_on_Hf": 0.36}}, "Si_O_Si_bridges": 41, "oxygens_on_one_Si": 14, "O_O_bonds": 0}, "structure_from_the_learned_potentials": {"cell_angstrom": [10.5, 10.5, 29.0], "elements": "O Si O O O O O O O O O O O Si Si Si O O Si Si O O O O Si Si O Si Si O Si O Si O O O O Si O Si Si O O O Si O O O O O Si O O O O O O O Si O Si O Si O O Si Si Si Si O O O O Hf O O O Hf O O O Hf O O Hf O O Hf Hf O O Hf O O O O Hf O O O O Hf Hf O Hf O Hf Hf O Hf O O O Hf O O Hf O O Hf O O O Hf Hf O Hf O O O O Hf Hf O O Hf O O O O O Hf O O O Ta Ta Al O O O Al O O O O O O O O Ta Ta Ta Ta O O O O O O", "tags": "10011000111011110011001000001110011011000111110101101001111000011100110012112122211122112221111112212122222121121222112122112111221221122111222111111111111111111111111111", "positions_angstrom": [[6.863, 0.733, 12.371], [8.002, 7.991, 5.888], [7.133, 3.147, 7.259], [7.846, 6.709, 9.376], [0.894, 6.325, 10.234], [8.863, 3.274, 5.351], [6.727, 7.056, 5.501], [1.797, 2.548, 8.338], [8.66, 9.245, 15.94], [7.149, 5.924, 12.604], [2.57, 8.173, 8.974], [3.029, 1.208, 6.424], [9.8, 0.133, 11.649], [7.444, 10.405, 13.665], [9.901, 3.675, 11.518], [10.238, 8.975, 16.062], [7.755, 9.486, 5.226], [6.931, 1.698, 5.002], [7.183, 4.826, 11.395], [1.454, 7.422, 14.266], [6.109, 5.636, 7.634], [7.339, 0.576, 7.362], [0.13, 2.951, 10.264], [2.779, 5.827, 8.24], [5.842, 5.8, 6.047], [6.678, 1.872, 8.129], [9.803, 2.257, 7.807], [6.895, 0.259, 5.804], [4.083, 8.741, 9.215], [0.05, 8.118, 14.679], [0.471, 7.218, 11.533], [10.271, 7.116, 8.019], [10.006, 3.238, 6.488], [0.94, 8.764, 11.125], [4.679, 2.04, 12.224], [5.298, 10.439, 5.806], [6.098, 5.258, 10.255], [6.202, 1.954, 11.504], [10.113, 4.796, 6.934], [2.876, 5.554, 6.64], [8.895, 7.682, 8.678], [6.667, 1.868, 9.847], [8.746, 4.664, 10.95], [4.124, 9.302, 10.754], [10.404, 9.831, 10.415], [9.132, 2.524, 12.36], [8.03, 8.326, 7.473], [9.572, 7.078, 12.257], [1.516, 6.285, 6.055], [8.903, 0.55, 14.017], [9.85, 1.171, 12.882], [4.183, 9.732, 7.972], [7.684, 8.853, 13.24], [0.881, 2.665, 5.839], [4.234, 6.1, 5.916], [9.322, 8.867, 9.696], [10.453, 7.996, 17.316], [4.252, 8.282, 16.038], [2.354, 6.671, 9.546], [3.01, 3.944, 6.446], [10.464, 6.344, 6.595], [6.355, 4.455, 5.232], [4.367, 0.51, 7.01], [0.476, 4.287, 12.558], [0.508, 0.437, 9.386], [6.277, 6.353, 9.074], [2.219, 2.569, 6.758], [7.271, 3.165, 5.646], [0.411, 2.023, 8.994], [5.298, 7.64, 9.096], [9.401, 7.14, 5.589], [5.075, 1.674, 7.912], [7.575, 2.016, 20.288], [9.239, 10.091, 23.57], [4.082, 7.431, 20.408], [0.181, 10.258, 20.1], [5.739, 8.628, 22.176], [10.053, 8.62, 19.123], [2.239, 0.85, 21.99], [2.24, 3.376, 22.178], [7.49, 0.884, 23.946], [2.274, 6.515, 19.705], [6.681, 0.071, 15.122], [5.335, 2.552, 15.208], [7.488, 7.509, 22.466], [3.987, 6.135, 23.938], [3.925, 2.091, 20.36], [5.765, 1.226, 19.732], [2.239, 10.093, 23.571], [3.99, 8.943, 23.998], [9.237, 0.845, 21.987], [5.534, 8.579, 19.437], [0.284, 3.453, 15.535], [5.658, 3.501, 18.59], [0.943, 4.851, 19.748], [8.469, 7.423, 19.584], [9.343, 5.622, 19.842], [3.989, 0.885, 23.941], [2.239, 8.626, 22.179], [10.112, 2.067, 17.909], [5.74, 6.102, 21.985], [2.212, 3.253, 19.576], [3.989, 2.26, 22.471], [9.239, 3.371, 22.182], [5.739, 4.844, 23.567], [7.486, 3.695, 23.996], [3.988, 7.511, 22.468], [2.736, 4.939, 16.362], [7.488, 8.943, 23.993], [1.204, 1.63, 16.786], [4.285, 10.106, 19.411], [0.49, 3.692, 23.996], [7.146, 5.01, 16.652], [5.74, 10.094, 23.57], [9.241, 8.622, 22.178], [0.486, 6.133, 23.946], [9.423, 1.312, 19.622], [5.704, 6.593, 18.567], [9.242, 6.094, 21.985], [2.291, 10.345, 19.963], [2.233, 6.099, 21.988], [3.99, 3.694, 23.996], [0.594, 10.317, 16.22], [5.573, 6.907, 16.486], [0.488, 7.506, 22.472], [2.091, 1.164, 18.547], [5.618, 5.127, 19.894], [2.643, 6.201, 17.792], [0.49, 8.942, 23.998], [7.488, 6.136, 23.938], [6.329, 8.785, 17.503], [2.239, 4.843, 23.569], [7.488, 2.258, 22.472], [0.352, 7.171, 20.377], [3.585, 4.766, 19.974], [0.489, 2.257, 22.47], [5.739, 3.377, 22.176], [2.282, 3.378, 17.512], [7.56, 4.856, 20.178], [0.543, 2.327, 20.416], [5.742, 0.851, 21.989], [9.239, 4.842, 23.57], [0.487, 0.882, 23.942], [0.793, 1.583, 13.462], [9.068, 5.651, 14.822], [3.498, 8.116, 12.161], [9.106, 4.377, 16.207], [1.044, 3.284, 13.874], [3.354, 6.679, 10.848], [2.522, 8.65, 14.053], [8.765, 10.256, 18.32], [3.581, 9.641, 15.14], [4.868, 7.51, 12.983], [4.717, 4.98, 16.253], [6.694, 3.42, 11.969], [1.906, 8.596, 19.192], [6.751, 9.958, 19.971], [9.548, 5.086, 17.828], [4.32, 10.432, 13.736], [6.344, 1.256, 17.668], [4.058, 1.797, 14.073], [7.344, 10.225, 16.922], [6.201, 3.375, 16.754], [8.139, 7.045, 13.688], [3.026, 0.82, 15.627], [1.618, 6.959, 12.692], [6.911, 7.164, 15.108], [2.752, 3.251, 14.355], [1.796, 6.129, 15.099], [7.972, 2.789, 16.238]]}, "structure_after_r2SCAN": {"cell_angstrom": [10.5, 10.5, 29.0], "elements": "O Si O O O O O O O O O O O Si Si Si O O Si Si O O O O Si Si O Si Si O Si O Si O O O O Si O Si Si O O O Si O O O O O Si O O O O O O O Si O Si O Si O O Si Si Si Si O O O O Hf O O O Hf O O O Hf O O Hf O O Hf Hf O O Hf O O O O Hf O O O O Hf Hf O Hf O Hf Hf O Hf O O O Hf O O Hf O O Hf O O O Hf Hf O Hf O O O O Hf Hf O O Hf O O O O O Hf O O O Ta Ta Al O O O Al O O O O O O O O Ta Ta Ta Ta O O O O O O", "tags": "10011000111011110011001000001110011011000111110101101001111000011100110012112122211122112221111112212122222121121222112122112111221221122111222111111111111111111111111111", "positions_angstrom": [[6.96, 0.659, 12.257], [8.002, 7.991, 5.888], [7.133, 3.147, 7.259], [7.863, 6.695, 9.383], [0.988, 6.312, 10.148], [8.863, 3.274, 5.351], [6.727, 7.056, 5.501], [1.797, 2.548, 8.338], [8.769, 9.046, 15.662], [7.202, 5.847, 12.497], [2.614, 8.192, 8.963], [3.029, 1.208, 6.424], [9.796, 0.212, 11.474], [7.57, 10.275, 13.485], [9.939, 3.626, 11.457], [10.357, 8.87, 15.754], [7.755, 9.486, 5.226], [6.931, 1.698, 5.002], [7.197, 4.73, 11.315], [1.51, 7.232, 14.125], [6.109, 5.636, 7.634], [7.339, 0.576, 7.362], [0.117, 2.784, 10.267], [2.779, 5.827, 8.24], [5.842, 5.8, 6.047], [6.678, 1.872, 8.129], [9.803, 2.257, 7.807], [6.895, 0.259, 5.804], [4.134, 8.741, 9.211], [0.078, 7.946, 14.398], [0.563, 7.206, 11.418], [10.271, 7.116, 8.019], [10.006, 3.238, 6.488], [0.948, 8.779, 11.077], [4.716, 1.835, 12.006], [5.298, 10.439, 5.806], [6.111, 5.19, 10.198], [6.267, 1.869, 11.41], [10.113, 4.796, 6.934], [2.876, 5.554, 6.64], [8.895, 7.682, 8.678], [6.745, 1.84, 9.8], [8.749, 4.537, 10.848], [4.219, 9.326, 10.729], [10.432, 9.821, 10.321], [9.22, 2.554, 12.456], [8.03, 8.326, 7.473], [9.65, 6.954, 12.063], [1.516, 6.285, 6.055], [9.019, 0.423, 13.887], [9.934, 1.134, 12.779], [4.183, 9.732, 7.972], [7.8, 8.748, 12.998], [0.881, 2.665, 5.839], [4.234, 6.1, 5.916], [9.308, 8.869, 9.68], [10.7, 7.89, 16.976], [4.449, 8.126, 15.88], [2.454, 6.69, 9.537], [3.01, 3.944, 6.446], [10.464, 6.344, 6.595], [6.355, 4.455, 5.232], [4.367, 0.51, 7.01], [0.609, 4.252, 12.377], [0.564, 0.36, 9.249], [6.298, 6.341, 9.067], [2.219, 2.569, 6.758], [7.271, 3.165, 5.646], [0.426, 1.957, 8.946], [5.348, 7.645, 9.065], [9.401, 7.14, 5.589], [5.075, 1.674, 7.912], [7.818, 1.906, 19.927], [9.505, 9.988, 23.186], [4.27, 7.388, 20.053], [0.445, 10.131, 19.783], [6.004, 8.524, 21.793], [10.319, 8.511, 18.788], [2.505, 0.747, 21.606], [2.505, 3.272, 21.795], [7.755, 0.781, 23.562], [2.55, 6.404, 19.316], [6.748, -0.152, 14.909], [5.464, 2.307, 14.871], [7.754, 7.406, 22.083], [4.253, 6.032, 23.554], [4.175, 1.99, 19.992], [5.993, 1.131, 19.35], [2.505, 9.989, 23.188], [4.256, 8.84, 23.614], [9.503, 0.742, 21.604], [5.808, 8.454, 19.171], [0.449, 3.276, 15.278], [5.882, 3.301, 18.262], [1.217, 4.754, 19.36], [8.717, 7.318, 19.277], [9.603, 5.508, 19.477], [4.255, 0.782, 23.558], [2.505, 8.522, 21.796], [10.282, 1.973, 17.589], [6.005, 5.998, 21.601], [2.455, 3.14, 19.238], [4.254, 2.157, 22.087], [9.504, 3.267, 21.798], [6.005, 4.741, 23.183], [7.752, 3.592, 23.613], [4.253, 7.408, 22.085], [2.961, 4.753, 16.02], [7.754, 8.84, 23.61], [1.337, 1.522, 16.458], [4.559, 9.996, 19.079], [0.756, 3.589, 23.613], [7.341, 4.822, 16.415], [6.006, 9.99, 23.186], [9.506, 8.519, 21.795], [0.752, 6.03, 23.563], [9.654, 1.166, 19.3], [5.951, 6.421, 18.333], [9.508, 5.991, 21.602], [2.548, 10.208, 19.586], [2.499, 5.996, 21.604], [4.255, 3.591, 23.613], [0.679, 10.235, 15.852], [5.733, 6.714, 16.274], [0.754, 7.402, 22.088], [2.279, 1.028, 18.197], [5.904, 4.897, 19.572], [3.03, 6.055, 17.423], [0.755, 8.838, 23.614], [7.754, 6.033, 23.554], [6.526, 8.597, 17.248], [2.504, 4.74, 23.186], [7.754, 2.154, 22.088], [0.628, 7.054, 20.006], [3.85, 4.654, 19.635], [0.755, 2.154, 22.087], [6.004, 3.274, 21.792], [2.485, 3.249, 17.185], [7.857, 4.692, 19.831], [0.775, 2.226, 20.048], [6.007, 0.748, 21.606], [9.505, 4.739, 23.187], [0.752, 0.779, 23.558], [0.941, 1.475, 13.248], [9.224, 5.483, 14.537], [3.631, 8.17, 12.182], [9.258, 4.233, 15.908], [1.185, 3.192, 13.631], [3.472, 6.744, 10.809], [2.575, 8.456, 14.096], [9.036, 10.119, 17.986], [3.727, 9.453, 15.007], [4.967, 7.444, 12.962], [4.946, 4.759, 15.875], [6.696, 3.339, 11.932], [2.142, 8.488, 18.774], [7.032, 9.884, 19.572], [9.779, 4.985, 17.49], [4.249, 10.142, 13.425], [6.536, 1.133, 17.304], [4.109, 1.579, 13.834], [7.518, 10.044, 16.683], [6.376, 3.182, 16.392], [8.274, 6.959, 13.503], [3.22, 0.646, 15.433], [1.726, 6.923, 12.544], [7.11, 7.047, 14.973], [2.898, 3.098, 14.125], [1.797, 5.883, 14.888], [8.123, 2.627, 15.832]]}, "run_times": ["melt and quench of 2 cells with the learned potential PET-MAD, 64 runs (170 atoms): 2,696 to 5,265 s each on 4 vCPUs (AMD EPYC, Intel Xeon).", "r²SCAN relaxation, 128 runs (170 atoms): 122 to 1,030 s each on 16 vCPUs (AMD EPYC, Intel Xeon).", "HSE06 single point, 4 runs (170 atoms): 577 to 1,175 s each on 16 vCPUs (Intel Xeon)."]}